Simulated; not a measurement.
{"title": "Cl* + H* → HCl(g), at the two atoms of one dimer (Si–Cl and Si–H) on Si(001)-2×1, with one P atom just under the site", "sort": "recombinative desorption", "process": "epitaxy on Si from the vapour, or its doping, pretreatment or contamination", "equation": "Cl* + H* → HCl(g)", "surface": "Si(001)-2×1, with one P atom just under the site: rows of dimers, eight to a cell. It is clean but for the reacting site. The site is the two atoms of one dimer (Si and Si), of which the first bears Cl and the second H. In the equation, * marks a group on the surface.", "series": [{"series": "recombinative desorption, as a guest atom changes (reaction: Cl* + H* → HCl(g); crystal: Si; face: (001)-2×1; cover of the other sites: none; at the two atoms of one dimer (Si–Cl and Si–H))", "what_changes": "a guest atom", "here": "with one P atom just under the site"}, {"series": "recombinative desorption, as the reaction changes (crystal: Si; face: (001)-2×1; cover of the other sites: none; site: the two atoms of one dimer; a guest atom: with one P atom just under the site)", "what_changes": "the reaction", "here": "Cl* + H* → HCl(g), at the two atoms of one dimer (Si–Cl and Si–H)"}, {"series": "recombinative desorption, as the cover of the other sites changes (reaction: Cl* + H* → HCl(g); crystal: Si; face: (001)-2×1; a guest atom: with one P atom just under the site; at the two atoms of one dimer (Si–Cl and Si–H))", "what_changes": "the cover of the other sites", "here": "none"}, {"series": "recombinative desorption, as the site changes (reaction: Cl* + H* → HCl(g); crystal: Si; face: (001)-2×1; cover of the other sites: none; a guest atom: with one P atom just under the site)", "what_changes": "the site", "here": "at the two atoms of one dimer (Si–Cl and Si–H)"}], "method": {"slab": "The slab has 7 atomic layers, and was built at the bulk's r²SCAN+rVV10 lattice constants. Its lowest two layers are held, as is the underside's ending of H. The top's reconstruction and cover were chosen, and weren't tested against others. For this record DFT relaxed all but the 64 held atoms of the slab's 146 (Si₁₁₁PH₃₃Cl), in a periodic cell of 15.37 by 15.37 Å at 90° (2.36 nm²) that is 22.5 Å high.", "dft": "Plane-wave PAW DFT in our DFT code, with a cutoff of 510 eV (around which the plane waves fade out), the single k-point (0.25, 0.25), Gaussian smearing of 0.02 eV and a dipole correction. Each gas is one molecule in a box, at the same cutoff. Structures were converged on r²SCAN+rVV10's own forces, to 0.03 eV/Å unless a doubt says otherwise, by our optimiser, in which a learned potential only chooses the next point. Each energy is then a single point with a search for lower electronic states, magnetic ones included. The values in HSE06-D3(BJ), rev-vdW-DF2 and RPBE are such single points on r²SCAN+rVV10's structures, and not those methods' own minima or saddles. RPBE has no dispersion term, so can put a state that dispersion binds, as it does a large adsorbed molecule, far too high. The values on a finer k-mesh are single points on the same structures. VASP 6.6.1 repeated r²SCAN+rVV10's single points, with its own PAW datasets and a cutoff of 600 eV.", "search": "Paths were searched with the potential PET-MAD (PET-MAD-S 1.6, learned from r²SCAN without spin), with D3(BJ) added. From 3 choices of reacting atoms it relaxed 80 poses with the bonds half made, tried to climb from 3 of them to saddles, and drove the bonds from 10 other starts, and found 7 paths, repeats included. One of the lowest paths was then tried in DFT. A lower path, or another reaction altogether, may exist.", "zero_point_terms": "They are harmonic, from the vibrations of 8 atoms at and around the reacting bonds, with all the others held. Each is for r²SCAN+rVV10's own states, and needn't suit a method whose value is between others.", "warnings": "The optimiser's points go through the program's interface for dynamics, which can warn of a trajectory's energy whenever the search jumps to an unrelated structure. A real change of electronic state at a given structure shows against its single point, and is then listed as a doubt."}, "known_errors": ["This sort of step missed our check against measurements. Against 6 measured barriers to the desorption of H₂ from Si, Ge and diamond, and of HCl and HBr from Ge, with zero-point terms added and the lowest of our mechanisms for each, r²SCAN+rVV10 was off by 0.33 eV on average (15% of their mean size), and too high in 4. On the same structures the error was 0.34 eV (15%) in HSE06-D3(BJ), 0.43 eV (19%) in rev-vdW-DF2, 0.49 eV (21%) in RPBE. Of 8 differences over 0.3 eV between those cases, r²SCAN+rVV10 had the right sign in 8, and was off by 0.63 eV (39%) on average. Most of the references rest on desorption peaks with an assumed prefactor, and are uncertain by about 15%. The largest misses, on diamond, are each for one mechanism. ", "In 94 random steps of this kind, a second search with two to four times the tries found a path more than 0.1 eV lower, or one with no barrier, in 6, where barriers averaged 1.0 eV. Six slower ones hadn't ended, and neither search can find a mechanism that wasn't among its routes.", "On our structures, mostly of non-metals, VASP's single points repeated 133 of r²SCAN+rVV10's barriers to 0.008 eV on average (1% of their mean size), and 159 reaction energies to 0.012 eV (1%). A finer k-mesh moved such values by under 0.01 eV on average (under 1%), and by 0.17 eV at most.", "Energies are electronic ones, extrapolated to no smearing, with no zero-point, thermal or entropy terms and no spin–orbit coupling. They hold for this slab and coverage, and the slab's size wasn't varied for this case."], "reacting_bonds": {"site_and_mechanism": "the two groups join and leave", "bonds_to_form": ["Cl146–H145"], "bonds_to_break": ["Si12–H145"], "pairs_that_the_search_drew_together": ["Si12–Cl146"], "bonds_free_to_break_or_stay": ["Si11–Cl146"]}, "outcome": "No saddle was found. The atoms were dragged into the product's bonding, and fell out of it when they were let go. So as far as it was followed, the step needs only the rise to the products apart. The rest of the way to the gas wasn't calculated.", "values": [{"quantity": "rise with no saddle", "definition": "The energy of the products apart less that of the surface before the step. r²SCAN+rVV10 found no saddle on the way. The other methods didn't test for one.", "eV": {"r²SCAN+rVV10": 2.98, "HSE06-D3(BJ)": 2.96, "rev-vdW-DF2": 2.66, "RPBE": 2.31, "r²SCAN+rVV10 on a finer k-mesh": 2.93, "r²SCAN+rVV10 in VASP": 2.99}, "agreement": "The slab's 3 methods with dispersion span 0.32 eV, or 11% of r²SCAN+rVV10's value.", "zero_point_term_to_add_eV": {"r²SCAN+rVV10": -0.09}}, {"quantity": "reaction energy", "definition": "The energy of the products apart less that of the surface before the step. It's negative where the step releases energy. The surface after is the lowest of 3 relaxed forms.", "eV": {"r²SCAN+rVV10": 2.98, "HSE06-D3(BJ)": 2.96, "rev-vdW-DF2": 2.66, "RPBE": 2.31, "r²SCAN+rVV10 on a finer k-mesh": 2.93, "r²SCAN+rVV10 in VASP": 2.99}, "agreement": "The slab's 3 methods with dispersion agree on the sign, and span 0.32 eV, or 11% of r²SCAN+rVV10's value. RPBE, without dispersion, has the same sign as r²SCAN+rVV10.", "zero_point_term_to_add_eV": {"r²SCAN+rVV10": -0.09}}], "notes": ["HSE06-D3(BJ)'s values are less sure, since the program warned of the surface before the step and the surface after the step (dispersion reference change, gap may close)."], "states": {"about": "All of these are r²SCAN+rVV10's, unless a key names another method. An atom's number is its place in the cell, and a bonded neighbour is any atom within about 1.3 times the sum of the covalent radii, which at a saddle can be a mere contact. Energies count from the surface before the step, with any arriving gas far away. Stiff vibrations are the harmonic ones above 1300 cm⁻¹, of the atoms around the reacting bonds alone. Bader's charges are left out where their basins were doubtful, and on a slab with covalent bonds between like atoms, where their signs can mislead. Löwdin's are on another scale, and are too positive by the electrons that their orbitals miss, as their mean shows. Atoms' moments are Hirshfeld's. A slab's gap and edges are those of the whole thin slab at its k-points, surface states and underside included, so they aren't the material's own. Those points omit Γ, so they can overstate even the slab's gap, and serve only to compare states. Where a molecule has no bound empty level, its LUMO is a state of its box. The dipole is the whole cell's, and is positive where its positive end is on top.", "in_order": [{"state": "the surface before the step", "is": "a minimum", "energy_eV": 0.0, "lengths_Å": {"Cl146–H145": 3.72, "Si12–H145": 1.49, "Si12–Cl146": 3.72, "Si11–Cl146": 2.07}, "stiff_vibrations_per_cm": [2176], "bonded_neighbours_Å": {"Si11": "Cl146 2.07, P23 2.32, Si27 2.36, Si12 2.41", "Si12": "H145 1.49, Si24 2.35, Si28 2.36, Si11 2.41", "H145": "Si12 1.49", "Cl146": "Si11 2.07"}, "loewdin_charges_e": {"Si11": 0.45, "Si12": 0.15, "H145": -0.03, "Cl146": -0.21, "mean of all atoms": 0.04}, "moments_muB": {"cell": 1.0, "Si8": 0.54}, "gap_eV": {"r²SCAN+rVV10": 0.35, "HSE06-D3(BJ)": 0.65}, "band_edges_from_the_vacuum_eV": {"r²SCAN+rVV10": {"highest_filled": -5.13, "lowest_empty": -4.77}, "HSE06-D3(BJ)": {"highest_filled": -5.23, "lowest_empty": -4.58}}, "dipole_e_Å": -0.41}, {"state": "the path's start", "is": "a minimum", "energy_eV": 0.0, "lengths_Å": {"Cl146–H145": 3.73, "Si12–H145": 1.49, "Si12–Cl146": 3.72, "Si11–Cl146": 2.07}}, {"state": "the path's end", "is": "no minimum, but the point to which the atoms were dragged", "energy_eV": 2.86, "lengths_Å": {"Cl146–H145": 1.28, "Si12–H145": 3.34, "Si12–Cl146": 4.23, "Si11–Cl146": 4.25}}, {"state": "the surface after the step", "is": "a minimum", "bonded_neighbours_Å": {"Si11": "Si12 2.37, Si27 2.41, P23 2.40", "Si12": "Si24 2.31, Si28 2.31, Si11 2.37"}, "loewdin_charges_e": {"Si11": -0.08, "Si12": 0.16, "mean of all atoms": 0.04}, "moments_muB": {"cell": 1.0, "Si12": 0.21, "Si7": 0.15, "Si15": 0.11, "Si4": 0.11}, "gap_eV": {"r²SCAN+rVV10": 0.25, "HSE06-D3(BJ)": 0.4}, "band_edges_from_the_vacuum_eV": {"r²SCAN+rVV10": {"highest_filled": -5.0, "lowest_empty": -4.76}, "HSE06-D3(BJ)": {"highest_filled": -4.96, "lowest_empty": -4.56}}, "dipole_e_Å": -0.38}, {"state": "the leaving gas", "is": "a molecule of HCl", "lengths_Å": {"Cl146–H145": 1.28}, "stiff_vibrations_per_cm": [2974], "bonded_neighbours_Å": {"H145": "Cl146 1.28", "Cl146": "H145 1.28"}, "loewdin_charges_e": {"H145": 0.28, "Cl146": -0.19, "mean of all atoms": 0.05}, "homo_lumo_gap_eV": {"r²SCAN+rVV10": 7.77, "HSE06-D3(BJ)": 8.29}}]}, "structures": {"about": "Positions in Å of the reacting groups and the atoms that hold them, with the vacuum along +z. The slab is periodic in its plane, so two bonded atoms may be printed a cell apart. The minima and saddles are r²SCAN+rVV10's.", "the path's start": "Si11 8.34 7.66 14.85; Si12 10.75 7.65 14.96; P23 7.84 5.72 13.68; Si24 11.42 5.74 13.77; Si27 7.78 9.68 13.76; Si28 11.41 9.57 13.76; H145 11.18 7.67 16.39; Cl146 7.47 7.46 16.71", "the surface after the step": "Si11 8.30 7.59 15.20; Si12 10.57 7.70 14.52; P23 7.85 5.80 13.67; Si24 11.43 5.69 13.78; Si27 7.79 9.48 13.79; Si28 11.43 9.73 13.81"}, "run_times": ["relaxations with the learned potential PET-MAD and D3(BJ) (146 atoms): 47 s on 8 vCPUs (AMD EPYC).", "r²SCAN+rVV10 relaxation in our DFT code, with the learned potential PET-MAD choosing the steps, 7 runs (144 to 146 atoms): 177 to 790 s each on 16 vCPUs (AMD EPYC).", "r²SCAN+rVV10 single point in our DFT code, with a search for lower electronic states, 9 runs (144 to 146 atoms): 95 to 465 s each on 16 vCPUs (AMD EPYC).", "search for the step's paths with the learned potential PET-MAD and D3(BJ) (146 atoms): 3,365 s on 16 vCPUs (AMD EPYC).", "r²SCAN+rVV10 search for saddles and their ends in our DFT code, with the learned potential PET-MAD choosing the steps (146 atoms): 3,636 s on 16 vCPUs (AMD EPYC).", "r²SCAN+rVV10 relaxation of a molecule in our DFT code, with the learned potential PET-MAD choosing the steps (2 atoms): 18 s on 8 vCPUs (AMD EPYC).", "r²SCAN+rVV10 single point of a molecule in our DFT code, with a search for lower electronic states, 2 runs (2 atoms): 21 s each on 8 vCPUs (AMD EPYC).", "rev-vdW-DF2 single point of a molecule in our DFT code, with a search for lower electronic states (2 atoms): 16 s on 8 vCPUs (AMD EPYC).", "RPBE single point of a molecule in our DFT code, with a search for lower electronic states (2 atoms): 9 s on 8 vCPUs (AMD EPYC).", "HSE06-D3(BJ) single point of a molecule in our DFT code, with a search for lower electronic states (2 atoms): 14 s on 8 vCPUs (AMD EPYC).", "rev-vdW-DF2 single point in our DFT code, with a search for lower electronic states, 2 runs (144 to 146 atoms): 119 to 292 s each on 16 vCPUs (AMD EPYC).", "RPBE single point in our DFT code, with a search for lower electronic states, 2 runs (144 to 146 atoms): 101 to 226 s each on 16 vCPUs (AMD EPYC).", "HSE06-D3(BJ) single point in our DFT code, with a search for lower electronic states, 2 runs (144 to 146 atoms): 19 s each on one H200.", "r²SCAN+rVV10 single point in our DFT code, with a search for lower electronic states, 2 runs (144 to 146 atoms): 396 to 459 s each on 32 vCPUs (AMD EPYC).", "r²SCAN+rVV10 force constants by finite differences in our DFT code, 2 runs (144 to 146 atoms): 1,059 to 1,490 s each on 16 vCPUs (AMD EPYC).", "r²SCAN+rVV10 force constants by finite differences in our DFT code (2 atoms): 33 s on 8 vCPUs (AMD EPYC)."]}